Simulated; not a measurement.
{"film": "amorphous In–Ga oxide (In:Ga = 3:1)", "defect": "one Cl in place of an O", "series": "Cl atoms in place of O in amorphous In–Ga oxide (In:Ga = 3:1), from site to site", "method": "Plane-wave PAW DFT in our DFT code, at the one k-point (¼, ¼, ¼) and at the film's own fixed lattice. r²SCAN found the structures, with the middle of a smooth cutoff at 330 eV in the searches and then at 540 eV. HSE06, DD-PBE0 and HISS are single points at those structures, at 510 eV. DD-PBE0 has 1/ε∞ = 0.255 of exact exchange, by the film's calculated ε∞, and HISS is a double range-separated hybrid. An even number of electrons was relaxed without spin, and then tested for a lower magnetic state in r²SCAN, but not in the hybrids. \"HSE06, relaxed\" is no single point, but has each structure converged again in HSE06. At each charge DFT relaxed starting structures about the site. Where a first round of those gave a form of the wanted sort, with an even number of electrons, a learned potential proposed more. The lowest form of that sort was taken, which needn't be the lowest in the cell. Where hops were searched, it then settled, step by step, into any lower minimum that it reaches with its charge kept, either over less than 0.2 eV or, if that minimum is no hop away, by a way no higher than its lowest hop. The film wasn't annealed about it. At +1 it's the ion Cl⁻ at the chosen O's site, or within 2.5 Å of it. At −1, r²SCAN searched for a form that traps two further electrons on metals, of which one lies within 4.2 Å of that site or of the ion. Where there is none, or the level (+1/−1) lies over the conduction edge, it's a shallow donor as far as this search shows, and any such trap is at most metastable. Its starts had the ion at or beside its site, so that form and level are for an ion that has had no time to diffuse away. Parting into a neutral vacancy and a distant ion is often lower, and is estimated apart, where both were calculated. That adds the vacancy's formation energy to that of the added ion that is its cell's lowest in r²SCAN, with no interaction or barrier. Charge 0 wasn't searched, since all three traps of one electron that we tested gave it to the band in a larger cell. A formation energy has the Fermi level at the same method's conduction edge, counts Cl from ½Cl₂ and O from ½O₂ at rest, and has Kumagai and Oba's correction for a charge's images. A level (q/q′) is the Fermi level at which those charges' lowest forms tie. Unless they say otherwise, levels are counted from the same method's conduction edge in the perfect cell, with its atoms at rest, so a positive one is in the band. The valence edge is that cell's highest filled level, and a level under it means that the holes would rather be in the band. Two charges' forms may lie at different places, and what is calculated from both then includes the energy of that move. The edges are from a 2×2×2 mesh through Γ. Electrons that spread over more than a quarter of the atoms are the band's, and give no value. Atoms' charges and spins, lengths and harmonic wavenumbers are r²SCAN's, the last with all but the defect's own atoms held. A free energy adds the ideal gases, those atoms' modes and an O₂'s spin states, less the chosen O's three modes for each O of the film that those atoms include or replace, and no other change in the film's vibrations or edges. To see whether the glass itself had relaxed, each of r²SCAN's forms was undone and relaxed, which can miss a gain. A form one hop away wasn't, and may include one. It's the end of a hop that was recorded, and others may end lower. In, Ga and Zn count as bonded to O, F or N within 2.65, 2.35 and 2.5 Å, and to Cl within 0.35 more. Two anions are bonded within 2.1 Å, or 2.3 with Cl. A metal's count of O leaves out an added O₂. Its bond to O is broken or made if it passes that length by 0.15 Å on both sides. Coordinates are in Å from the middle of the defect's anions, or from the O that has most of a lone hole, as are a form's distances to the chosen site and to other forms. The film's change leaves out any atom that is added or taken out, with its bonds.", "film's_making": "The film is modelled by 8 cubic, periodic and stoichiometric cells of 180 atoms, with no surface and no hydrogen of their own. A learned potential cooled each from a melt, at 10 K/ps from 1,900 to 700 K, at no pressure. r²SCAN relaxed the cells to zero pressure, though a cube keeps a shear stress of about 1 GPa, and aged them: it put a vacancy (neutral, and +2) or a proton at each O, or a hydride beside each metal atom, relaxed, undid that and relaxed again, and kept any form that was over 0.04 eV lower with no O–O or metal–metal bond. A wider search can still find lower ones. A sputtered or ALD film isn't made so, and its structure may differ.", "known_errors": "At 30 sites of ten such defects in three compositions, r²SCAN's search was repeated with up to twice the starts and other random shakes. Of their 55 forms, 51 kept their energy within 0.05 eV. The other four differed by 0.3 to 0.5 eV (20 to 35% of r²SCAN's mean gap), two each way, so a search can miss a lower form. The two that fell were among the five traps beside F or Cl, so the level (+1/−1) may well be too high, there by 0.15 eV. In cells four times as large, relaxed again in r²SCAN at the lower cutoff and with no new search, 55 formation energies moved by 0.13 eV, and 39 levels by 0.12 (root mean squares; both about 9% of that gap). Those of charged added O, of two holes and of two trapped electrons moved by up to 0.5. At the same structures, 16 r²SCAN levels differed in VASP by 0.04 eV, and 47 formation energies by 0.08 (root mean squares; 3 and 6% of that gap). At 15 sites this defect's formation energy at +1 was higher there, by 0.13 eV (9%) on average, for a reason that we haven't traced. From each method's conduction edge, 27 two-electron levels of added O, and of N, F or Cl in an O's place, lay on average 0.60 eV higher in r²SCAN than in the RPA with G₀W₀'s edge, and 0.42 higher in HSE06 (20 and 14% of G₀W₀'s gap). DD-PBE0's and HISS's differed from the RPA's by 2 and 4% of it (root mean squares).", "lab_check": "No energy or level of this defect in an amorphous film was compared with a measurement, so those and their trends with composition are unchecked. In crystals, the enthalpies of making ZnCl₂, GaCl₃ and InCl₃ from their metals' oxides and Cl₂, with O₂ given off, were compared with measured ones, at 298 K and with r²SCAN's harmonic modes. HSE06's were 0.06 eV off for each Cl (a root mean square; 25% of these small enthalpies), within our bar of 0.2 eV, r²SCAN's 28%, DD-PBE0's 24% and HISS's 9%. HSE06's changes between metals were off by 12% of the measured changes, within our bar of 50%. None has dispersion, which would lower these open crystals, so errors may cancel there. HSE06's gap of amorphous InGaZnO₄ is 21% under measured ones, and DD-PBE0's and HISS's are 8 to 9% over.", "cell": {"atoms": "In54 Ga18 O108", "side_Å": 13.25, "film's_density_g/cm³": 6.51}, "site": "cell 8, site 91 (In3Ga), an O that was chosen at random, apart from its cell's others", "that_O_in_the_perfect_film": {"Bader_charge_e": -1.28, "electron's_potential_energy_over_the_mean_at_O_eV": -0.4, "atoms_within_3.5_Å_of_it_xyz": "O 0.00 0.00 0.00; Ga 0.76 -1.49 0.96; In 1.63 1.38 0.06; In -0.37 -0.70 -2.01; In -1.66 1.12 1.05; O 0.03 -2.59 -0.64; O 0.13 2.25 1.44; O 1.47 0.29 -2.36; O 0.74 -0.54 2.67; O -2.81 -0.51 0.07; O 2.57 -1.37 0.37; O -1.37 1.01 -2.92; O -2.09 -0.38 2.67"}, "cell's_gap_eV": {"r²SCAN": 1.32, "HSE06": 2.29, "DD-PBE0": 3.03, "HISS": 3.22, "HSE06, relaxed": 2.32}, "calculated_static_permittivity_in_the_correction": 15.0, "charges": [{"charge": "+1", "starting_structures": "25", "it_is": "a chloride ion", "its_anions": [{"atom": "Cl", "its_metals_(and_how_many_O_each_has)": "In at 2.49 Å (4 O), In at 2.65 Å (4 O), In at 2.65 Å (5 O)", "Bader_charge_e": -0.62}], "from_the_chosen_site_Å": 0.63, "film's_change": {"furthest_move": "Ga by 1.70 Å", "move_over_0.5_Å": "1 Ga, 8 O and 1 In", "bonds_broken": "5 In–O and 2 Ga–O", "bonds_made": "3 In–O and 2 Ga–O"}, "its_own_atoms'_wavenumbers_cm⁻¹": [270, 207, 191], "of_which_the_images'_correction_in_r²SCAN_eV": 0.08, "to_add_for_a_free_energy_eV": {"against": "1 bar of Cl₂ and 0.2 bar of O₂"}}, {"charge": "−1", "starting_structures": "37, of which 37 shared their charge with a band, or had no bond to hold it", "no_form": "r²SCAN found none here, and the hybrids weren't tried."}], "levels_from_the_conduction_edge_eV": "None was found: in r²SCAN no form kept further electrons at the defect, so there it's probably a shallow donor.", "notes": ["At charge +1, this is the form into which it settled while its hops were searched, 0.17 eV under the first search's lowest in r²SCAN. ", "At charge +1, relaxing in HSE06 led to another structure, with a move of 0.6 Å, so that has no value.", "At charge +1, the film doesn't go back once the defect is undone, but in r²SCAN stays 0.35 eV over where it began."], "note_on_the_runs": "A run of rough relaxations has up to four, with the time of all and the steps of the longest.", "run_times": ["rough r²SCAN relaxations of a search, in our DFT code, 33 runs (180 atoms): 94 to 1,335 s each on 4 vCPUs (AMD EPYC, Intel Xeon).", "relaxations with a learned potential, and not DFT (180 atoms): 9 s on one shared H100.", "r²SCAN relaxation and single point, in our DFT code, 4 runs (180 atoms): 222 to 496 s each on 8 vCPUs (AMD EPYC, AMD EPYC 9755).", "single points in HSE06, DD-PBE0, HISS, with the search for lower states, in our DFT code, 3 runs (180 atoms): 50 to 55 s each on one H100.", "HSE06 relaxation and single point, in our DFT code, 3 runs (180 atoms): 26 to 29 s each on one H100.", "r²SCAN force constants by finite differences, in our DFT code, 3 runs (180 atoms): 424 to 578 s each on 8 vCPUs (AMD EPYC 9755, Intel Xeon).", "the molecule Cl₂ in each method, with its modes, in our DFT code (2 atoms): 215 s on 8 vCPUs (AMD EPYC 9755).", "the molecule O₂ in each method, in our DFT code (2 atoms): 43 s on one H200.", "rough r²SCAN relaxations of a search, in our DFT code (180 atoms): 46 s on 8 vCPUs (AMD EPYC).", "single points in r²SCAN, HSE06, DD-PBE0, HISS, with the search for lower states, in our DFT code (180 atoms): 147 s on one H100.", "single points in HSE06, with the search for lower states, in our DFT code (180 atoms): 44 s on one H100."]}